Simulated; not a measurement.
{"pair": "Cu–Rb", "atomic_numbers": [29, 37], "series": ["Short-range repulsion between Cu and another atom", "Short-range repulsion between Rb and another atom"], "about": "The energy of two neutral atoms as they're pushed together, over that of the separate atoms in the same method. It sets how an ion scatters and slows in plasma etching, sputtering and implantation. Each value is that of the lowest electronic state found with the nuclei at rest. A real collision can be too fast to stay in that state, and can eject electrons, and in a solid the neighbours change the last few eV.", "method": "All-electron calculations in PySCF, spin-unrestricted, with scalar relativity (spin-free X2C), Gaussian nuclei, density fitting and no spin–orbit coupling. The basis is Dyall's uncontracted all-electron triple-zeta one, to which we added even-tempered diffuse functions, and d and f functions in its gaps. It has no counterpoise correction. Of the functionals, r²SCAN is the main one, and only ωB97M-V has a term for dispersion.", "search": "At each distance r²SCAN searched the spins and the numbers of filled σ, π, δ and φ orbitals, in the like double-zeta basis, with real orbitals and the symmetry C2v. It moved one electron at a time, tried the neighbouring distances' configurations and orbitals, and tried opposite spins on the two atoms. The other methods ranked up to twelve of its configurations within 2 eV of its lowest, in that basis. Its own lowest few and each of theirs were then run in the triple-zeta basis, where each method gives its lowest. They all start from r²SCAN's orbitals, so they can miss a state that it puts higher or lacks, as where Hartree–Fock would part the two spins further, or slide into another of the same symmetry. No solution's stability was tested, so one may be a saddle point, and too high. For each free atom, up to eight within 2 eV were run in every method. A d-block atom was also run from every high-spin filling of its s and d orbitals, and of their hybrids. Under about 100 eV, Hartree–Fock then made a like search of its own for the pair, and gives the lower of its two results. MP2 and CCSD(T) weren't run on that search's states.", "correlated_methods": "CCSD(T) is unrestricted MP2 in the triple-zeta basis, plus the difference between CCSD(T) and MP2 in the double-zeta one, without its highest empty orbitals. For the pair it's the lowest over the configurations that are lowest in r²SCAN, ωB97M-V or MP2. A run with an amplitude over 0.6 has broken down, and isn't counted, for the pair or for an atom. CCSD(T) also needs the same Hartree–Fock determinant in both bases. So under 100 eV it isn't given where a jump in the difference between their MP2 correlation energies suggests otherwise, as at about 0.2% of points. MP2 and CCSD(T) correlate the outer 20 of the 66 electrons, and are given only at distances where a gap still lies between those and the rest. In MP2 tests of four heavy pairs that freeze shallow shells, that raised the repulsion by up to 4% at 20 to 110 eV, and by up to 16% at a few eV.", "formulas": "ZBL, Kr–C and Molière aren't calculations of this pair. They're the general screened Coulomb formulas that simulators of sputtering and implantation use, with the last two on Firsov's screening length, as in SDTrimSP's manual (Mutzke et al., report IPP 2019-02).", "numerical_checks": "A sample of 89 pairs was searched again, about twice as widely. Atoms with open d shells are the hardest to search, and there is one such atom in 39 of those pairs, and two in 14. Of the sample's 1845 distances, the second search was over 0.05 eV lower at 5 (at worst by 0.08 eV, for Mg–La at 2.2 Å, or 4% of its energy of 2.11 eV), and the first at 4 (at worst by 0.12 eV, for Br–Zr at 2 Å, or 7.1% of its energy of -1.67 eV). At 24 test geometries of 12 pairs, a much finer grid, exact integrals on the same density, and dropping fewer nearly dependent functions each moved r²SCAN's repulsion by at most 0.004 eV, and at most 0.7%.", "lab_check": "This sort of pair hasn't been checked against measurements, which we have only for pairs of noble gases. Pairs of noble gases missed our check against 26 curves of 14 pairs, which were fitted to the scattering of fast beams between 1954 and 1974, and mostly come from one review (Leonas, Sov. Phys. Usp. 15, 266 (1973)). At the middles of those curves, from 0.4 to 78 eV, r²SCAN's closest approach is off by a mean 5.4% (the mark was 5%, the signed mean is +3.7% and the worst 13%), CCSD(T)'s by 5.4% and the ZBL formula's by 9.7%. In its changes between pairs, of a mean 0.61 Å, r²SCAN is off by 21% (the mark was a third), with the right sign in 219 of the 222 over 0.1 Å.", "free_atoms_in_r²SCAN": {"Cu": {"spin": 1, "highest_filled_level_eV": -4.91}, "Rb": {"spin": 1, "highest_filled_level_eV": -2.49}}, "energies_eV": [{"distance_Å": 0.25, "r²SCAN": 10884.3, "LDA": 10862.3, "PBE0": 10878.2, "ωB97M-V": 10883.9, "Hartree–Fock": 10888.2, "ZBL": 11054.8, "Kr–C": 10865.8, "Molière": 10893.2}, {"distance_Å": 0.3, "r²SCAN": 7110.1, "LDA": 7093.3, "PBE0": 7105.6, "ωB97M-V": 7110.4, "Hartree–Fock": 7113.7, "ZBL": 7154.8, "Kr–C": 7079.0, "Molière": 7355.3}, {"distance_Å": 0.35, "r²SCAN": 4715.1, "LDA": 4702.7, "PBE0": 4712.0, "ωB97M-V": 4715.8, "Hartree–Fock": 4716.3, "MP2": 4719.0, "CCSD(T)": 4717.8, "ZBL": 4834.4, "Kr–C": 4803.2, "Molière": 5197.1}, {"distance_Å": 0.4, "r²SCAN": 3278.0, "LDA": 3268.1, "PBE0": 3276.1, "ωB97M-V": 3279.2, "Hartree–Fock": 3280.2, "MP2": 3282.2, "CCSD(T)": 3281.1, "ZBL": 3378.3, "Kr–C": 3361.9, "Molière": 3791.1}, {"distance_Å": 0.45, "r²SCAN": 2354.5, "LDA": 2345.0, "PBE0": 2353.7, "ωB97M-V": 2356.1, "Hartree–Fock": 2361.8, "MP2": 2359.1, "CCSD(T)": 2359.1, "ZBL": 2425.5, "Kr–C": 2412.5, "Molière": 2829.7}, {"distance_Å": 0.5, "r²SCAN": 1715.0, "LDA": 1706.7, "PBE0": 1713.6, "ωB97M-V": 1716.1, "Hartree–Fock": 1718.8, "MP2": 1719.2, "CCSD(T)": 1718.4, "ZBL": 1780.3, "Kr–C": 1767.4, "Molière": 2148.2}, {"distance_Å": 0.6, "r²SCAN": 967.3, "LDA": 962.2, "PBE0": 966.7, "ωB97M-V": 968.5, "Hartree–Fock": 969.1, "MP2": 970.8, "CCSD(T)": 969.7, "ZBL": 1010.2, "Kr–C": 997.2, "Molière": 1283.1}, {"distance_Å": 0.7, "r²SCAN": 547.9, "LDA": 543.7, "PBE0": 547.7, "ωB97M-V": 548.7, "Hartree–Fock": 550.4, "MP2": 548.9, "CCSD(T)": 548.6, "ZBL": 604.1, "Kr–C": 592.7, "Molière": 792.0}, {"distance_Å": 0.8, "r²SCAN": 308.5, "LDA": 305.6, "PBE0": 308.6, "ωB97M-V": 309.3, "Hartree–Fock": 310.1, "MP2": 308.6, "CCSD(T)": 308.3, "ZBL": 375.4, "Kr–C": 366.2, "Molière": 499.8}, {"distance_Å": 0.9, "r²SCAN": 181.9, "LDA": 179.6, "PBE0": 182.0, "ωB97M-V": 182.6, "Hartree–Fock": 183.6, "MP2": 181.7, "CCSD(T)": 181.6, "ZBL": 240.5, "Kr–C": 233.1, "Molière": 320.7}, {"distance_Å": 1.0, "r²SCAN": 111.7, "LDA": 109.7, "PBE0": 111.9, "ωB97M-V": 112.3, "Hartree–Fock": 113.8, "MP2": 111.5, "CCSD(T)": 111.5, "ZBL": 157.9, "Kr–C": 151.6, "Molière": 208.4}, {"distance_Å": 1.1, "r²SCAN": 70.42, "LDA": 68.73, "PBE0": 70.78, "ωB97M-V": 71.05, "Hartree–Fock": 73.07, "MP2": 70.25, "CCSD(T)": 70.48, "ZBL": 105.9, "Kr–C": 100.4, "Molière": 136.8}, {"distance_Å": 1.2, "r²SCAN": 44.95, "LDA": 43.4, "PBE0": 45.35, "ωB97M-V": 45.56, "Hartree–Fock": 47.95, "MP2": 44.77, "CCSD(T)": 45.14, "ZBL": 72.34, "Kr–C": 67.32, "Molière": 90.53}, {"distance_Å": 1.3, "r²SCAN": 28.73, "LDA": 27.31, "PBE0": 29.17, "ωB97M-V": 29.33, "Hartree–Fock": 31.94, "MP2": 28.55, "CCSD(T)": 29.0, "ZBL": 50.26, "Kr–C": 45.62, "Molière": 60.34}, {"distance_Å": 1.4, "r²SCAN": 18.27, "LDA": 16.98, "PBE0": 18.74, "ωB97M-V": 18.86, "Hartree–Fock": 21.56, "MP2": 18.13, "CCSD(T)": 18.59, "ZBL": 35.46, "Kr–C": 31.17, "Molière": 40.46}, {"distance_Å": 1.5, "r²SCAN": 11.52, "LDA": 10.34, "PBE0": 12.0, "ωB97M-V": 12.08, "Hartree–Fock": 14.78, "MP2": 11.45, "CCSD(T)": 11.87, "ZBL": 25.38, "Kr–C": 21.44, "Molière": 27.26}, {"distance_Å": 1.6, "r²SCAN": 7.168, "LDA": 6.087, "PBE0": 7.646, "ωB97M-V": 7.698, "Hartree–Fock": 10.32, "MP2": 7.192, "CCSD(T)": 7.523, "ZBL": 18.4, "Kr–C": 14.83, "Molière": 18.46}, {"distance_Å": 1.8, "r²SCAN": 2.486, "LDA": 1.571, "PBE0": 2.945, "ωB97M-V": 2.945, "Hartree–Fock": 5.389, "MP2": 2.712, "CCSD(T)": 2.846, "ZBL": 10.02, "Kr–C": 7.191, "Molière": 8.554}, {"distance_Å": 2.0, "r²SCAN": 0.38, "LDA": -0.404, "PBE0": 0.804, "ωB97M-V": 0.76, "Hartree–Fock": 3.046, "MP2": 0.73, "CCSD(T)": 0.724, "ZBL": 5.67, "Kr–C": 3.535, "Molière": 4.014}, {"distance_Å": 2.2, "r²SCAN": -0.672, "LDA": -1.351, "PBE0": -0.294, "ωB97M-V": -0.379, "Hartree–Fock": 1.767, "MP2": -0.296, "CCSD(T)": -0.373, "ZBL": 3.312, "Kr–C": 1.756, "Molière": 1.902}, {"distance_Å": 2.4, "r²SCAN": -1.24, "LDA": -1.83, "PBE0": -0.907, "ωB97M-V": -1.028, "Hartree–Fock": 0.997, "MP2": -0.89, "CCSD(T)": -0.997, "ZBL": 1.984, "Kr–C": 0.88, "Molière": 0.909}], "closest_approach": {"about": "The turning point of a head-on collision with that energy in the centre-of-mass frame, by interpolating each method's energies.", "values": [{"energy_eV": 1, "distance_Å": {"r²SCAN": 1.925, "LDA": 1.844, "PBE0": 1.975, "ωB97M-V": 1.97, "Hartree–Fock": 2.399, "MP2": 1.963, "CCSD(T)": 1.965, "ZBL": 2.679, "Kr–C": 2.363, "Molière": 2.374}, "formulas'_errors_in_%_of_r²SCAN's_distance": {"ZBL": 39.2, "Kr–C": 22.8, "Molière": 23.4}, "of_the_methods_but_Hartree–Fock": {"spread_in_%_of_r²SCAN's_distance": 6.8, "against_ZBL": "all stop the atoms closer together"}}, {"energy_eV": 3, "distance_Å": {"r²SCAN": 1.768, "LDA": 1.717, "PBE0": 1.796, "ωB97M-V": 1.796, "Hartree–Fock": 2.005, "MP2": 1.78, "CCSD(T)": 1.79, "ZBL": 2.238, "Kr–C": 2.047, "Molière": 2.078}, "formulas'_errors_in_%_of_r²SCAN's_distance": {"ZBL": 26.6, "Kr–C": 15.8, "Molière": 17.5}, "of_the_methods_but_Hartree–Fock": {"spread_in_%_of_r²SCAN's_distance": 4.5, "against_ZBL": "all stop the atoms closer together"}}, {"energy_eV": 10, "distance_Å": {"r²SCAN": 1.53, "LDA": 1.507, "PBE0": 1.541, "ωB97M-V": 1.542, "Hartree–Fock": 1.609, "MP2": 1.529, "CCSD(T)": 1.538, "ZBL": 1.801, "Kr–C": 1.708, "Molière": 1.759}, "formulas'_errors_in_%_of_r²SCAN's_distance": {"ZBL": 17.7, "Kr–C": 11.6, "Molière": 15.0}, "of_the_methods_but_Hartree–Fock": {"spread_in_%_of_r²SCAN's_distance": 2.3, "against_ZBL": "all stop the atoms closer together"}}, {"energy_eV": 30, "distance_Å": {"r²SCAN": 1.29, "LDA": 1.28, "PBE0": 1.294, "ωB97M-V": 1.295, "Hartree–Fock": 1.316, "MP2": 1.289, "CCSD(T)": 1.292, "ZBL": 1.45, "Kr–C": 1.41, "Molière": 1.476}, "formulas'_errors_in_%_of_r²SCAN's_distance": {"ZBL": 12.3, "Kr–C": 9.3, "Molière": 14.4}, "of_the_methods_but_Hartree–Fock": {"spread_in_%_of_r²SCAN's_distance": 1.2, "against_ZBL": "all stop the atoms closer together"}}, {"energy_eV": 100, "distance_Å": {"r²SCAN": 1.024, "LDA": 1.02, "PBE0": 1.024, "ωB97M-V": 1.025, "Hartree–Fock": 1.029, "MP2": 1.023, "CCSD(T)": 1.023, "ZBL": 1.115, "Kr–C": 1.101, "Molière": 1.176}, "formulas'_errors_in_%_of_r²SCAN's_distance": {"ZBL": 8.9, "Kr–C": 7.6, "Molière": 14.9}, "of_the_methods_but_Hartree–Fock": {"spread_in_%_of_r²SCAN's_distance": 0.5, "against_ZBL": "all stop the atoms closer together"}}, {"energy_eV": 300, "distance_Å": {"r²SCAN": 0.805, "LDA": 0.803, "PBE0": 0.805, "ωB97M-V": 0.806, "Hartree–Fock": 0.806, "MP2": 0.805, "CCSD(T)": 0.805, "ZBL": 0.85, "Kr–C": 0.843, "Molière": 0.915}, "formulas'_errors_in_%_of_r²SCAN's_distance": {"ZBL": 5.5, "Kr–C": 4.8, "Molière": 13.7}, "of_the_methods_but_Hartree–Fock": {"spread_in_%_of_r²SCAN's_distance": 0.3, "against_ZBL": "all stop the atoms closer together"}}, {"energy_eV": 1000, "distance_Å": {"r²SCAN": 0.594, "LDA": 0.593, "PBE0": 0.594, "ωB97M-V": 0.594, "Hartree–Fock": 0.594, "MP2": 0.595, "CCSD(T)": 0.595, "ZBL": 0.602, "Kr–C": 0.599, "Molière": 0.651}, "formulas'_errors_in_%_of_r²SCAN's_distance": {"ZBL": 1.3, "Kr–C": 0.9, "Molière": 9.6}, "of_the_methods_but_Hartree–Fock": {"spread_in_%_of_r²SCAN's_distance": 0.3, "against_ZBL": "all stop the atoms closer together"}}, {"energy_eV": 3000, "distance_Å": {"r²SCAN": 0.413, "LDA": 0.4125, "PBE0": 0.4129, "ωB97M-V": 0.4131, "Hartree–Fock": 0.4132, "MP2": 0.4132, "CCSD(T)": 0.4132, "ZBL": 0.4175, "Kr–C": 0.4168, "Molière": 0.4397}, "formulas'_errors_in_%_of_r²SCAN's_distance": {"ZBL": 1.1, "Kr–C": 0.9, "Molière": 6.5}, "of_the_methods_but_Hartree–Fock": {"spread_in_%_of_r²SCAN's_distance": 0.2, "against_ZBL": "all stop the atoms closer together"}}]}, "momentum_transfer_cross_section": {"about": "The classical scattering integral of 1 − cos θ over the impact area, at that energy in the centre-of-mass frame, by our own quadrature. A calculated curve counts only where it's positive, so the pair's attraction is left out. The nuclear stopping is the energy that the moving atom loses to one at rest, integrated over the impact area, and so is that area times half its loss in a head-on collision. It's for the elements' mean masses, and leaves out electronic stopping.", "values": [{"energy_eV": 100, "area_Å²": {"r²SCAN": 3.82, "LDA": 3.79, "PBE0": 3.82, "ωB97M-V": 3.83, "MP2": 3.81, "CCSD(T)": 3.82, "ZBL": 4.58, "Kr–C": 4.44, "Molière": 4.99}, "formulas'_errors_in_%_of_r²SCAN's_area": {"ZBL": 19.9, "Kr–C": 16.4, "Molière": 30.8}, "nuclear_stopping": {"Cu on Rb": {"energy_in_the_laboratory_eV": 174, "eV_Å²": {"r²SCAN": 326.0, "ZBL": 390.0}}, "Rb on Cu": {"energy_in_the_laboratory_eV": 234, "eV_Å²": {"r²SCAN": 438.0, "ZBL": 525.0}}}}, {"energy_eV": 300, "area_Å²": {"r²SCAN": 2.39, "LDA": 2.38, "PBE0": 2.39, "ωB97M-V": 2.4, "MP2": 2.39, "CCSD(T)": 2.39, "ZBL": 2.73, "Kr–C": 2.69, "Molière": 3.14}, "formulas'_errors_in_%_of_r²SCAN's_area": {"ZBL": 14.2, "Kr–C": 12.4, "Molière": 31.0}, "nuclear_stopping": {"Cu on Rb": {"energy_in_the_laboratory_eV": 523, "eV_Å²": {"r²SCAN": 613.0, "ZBL": 699.0}}, "Rb on Cu": {"energy_in_the_laboratory_eV": 703, "eV_Å²": {"r²SCAN": 824.0, "ZBL": 940.0}}}}, {"energy_eV": 1000, "area_Å²": {"r²SCAN": 1.36, "LDA": 1.36, "PBE0": 1.36, "ωB97M-V": 1.36, "MP2": 1.36, "CCSD(T)": 1.36, "ZBL": 1.43, "Kr–C": 1.42, "Molière": 1.68}, "formulas'_errors_in_%_of_r²SCAN's_area": {"ZBL": 5.1, "Kr–C": 4.1, "Molière": 23.6}, "nuclear_stopping": {"Cu on Rb": {"energy_in_the_laboratory_eV": 1744, "eV_Å²": {"r²SCAN": 1160.0, "ZBL": 1220.0}}, "Rb on Cu": {"energy_in_the_laboratory_eV": 2345, "eV_Å²": {"r²SCAN": 1560.0, "ZBL": 1640.0}}}}, {"energy_eV": 3000, "area_Å²": {"r²SCAN": 0.705, "LDA": 0.704, "PBE0": 0.705, "ωB97M-V": 0.706, "MP2": 0.707, "CCSD(T)": 0.706, "ZBL": 0.719, "Kr–C": 0.716, "Molière": 0.825}, "formulas'_errors_in_%_of_r²SCAN's_area": {"ZBL": 2.0, "Kr–C": 1.5, "Molière": 17.0}, "nuclear_stopping": {"Cu on Rb": {"energy_in_the_laboratory_eV": 5231, "eV_Å²": {"r²SCAN": 1800.0, "ZBL": 1840.0}}, "Rb on Cu": {"energy_in_the_laboratory_eV": 7035, "eV_Å²": {"r²SCAN": 2430.0, "ZBL": 2480.0}}}}]}, "electronic_states": {"about": "In r²SCAN. The screening is the energy as a share of the bare nuclei's repulsion. The spin is the excess of electrons with one spin over those with the other, or 2S. Where S² is well over S(S + 1), the determinant mixes several spin states, and its spin needn't be the true ground state's. Other methods' spins are given where their lowest configuration's differs. A dipole is positive if the second atom's end is. The next configuration's energy is over the lowest's, and is given only where one that was run lies within 1 eV. It has to differ in its numbers of σ, π, δ or φ electrons, or of doubly filled orbitals.", "values": [{"distance_Å": 0.25, "screening": 0.176, "electrons": "26 σ, 28 π, 12 δ", "spin": 0, "S²": 0.0, "highest_filled_level_eV": -3.12, "dipole_D": 7.57, "starts_tried": 10}, {"distance_Å": 0.3, "screening": 0.138, "electrons": "28 σ, 26 π, 12 δ", "spin": 2, "S²": 2.01, "highest_filled_level_eV": -3.81, "dipole_D": 4.75, "starts_tried": 11}, {"distance_Å": 0.35, "screening": 0.107, "electrons": "28 σ, 26 π, 12 δ", "spin": 2, "S²": 2.01, "highest_filled_level_eV": -4.56, "dipole_D": 4.7, "starts_tried": 13}, {"distance_Å": 0.4, "screening": 0.0849, "electrons": "28 σ, 26 π, 12 δ", "spin": 2, "S²": 2.01, "highest_filled_level_eV": -5.45, "dipole_D": 4.06, "starts_tried": 18}, {"distance_Å": 0.45, "screening": 0.0686, "electrons": "27 σ, 28 π, 11 δ", "spin": 2, "S²": 2.01, "highest_filled_level_eV": -3.61, "dipole_D": 2.63, "next_configuration_eV": 0.06, "starts_tried": 20}, {"distance_Å": 0.5, "screening": 0.0555, "electrons": "28 σ, 28 π, 10 δ", "spin": 2, "S²": 2.01, "highest_filled_level_eV": -3.77, "dipole_D": 1.94, "next_configuration_eV": 0.7, "starts_tried": 23}, {"distance_Å": 0.6, "screening": 0.0376, "electrons": "28 σ, 29 π, 9 δ", "spin": 2, "S²": 2.06, "highest_filled_level_eV": -2.87, "dipole_D": 2.64, "next_configuration_eV": 0.47, "starts_tried": 23}, {"distance_Å": 0.7, "screening": 0.0248, "electrons": "30 σ, 28 π, 8 δ", "spin": 0, "S²": 0.0, "highest_filled_level_eV": -3.09, "dipole_D": 1.42, "next_configuration_eV": 0.91, "starts_tried": 17}, {"distance_Å": 0.8, "screening": 0.016, "electrons": "30 σ, 28 π, 8 δ", "spin": 0, "S²": 0.0, "highest_filled_level_eV": -3.27, "dipole_D": 2.19, "starts_tried": 14}, {"distance_Å": 0.9, "screening": 0.0106, "electrons": "30 σ, 28 π, 8 δ", "spin": 0, "S²": 0.0, "highest_filled_level_eV": -3.43, "dipole_D": 3.29, "starts_tried": 8}, {"distance_Å": 1.0, "screening": 0.00723, "electrons": "30 σ, 28 π, 8 δ", "spin": 0, "S²": 0.0, "highest_filled_level_eV": -3.46, "dipole_D": 4.12, "starts_tried": 8}, {"distance_Å": 1.1, "screening": 0.00501, "electrons": "30 σ, 28 π, 8 δ", "spin": 0, "S²": 0.0, "highest_filled_level_eV": -3.43, "dipole_D": 4.72, "starts_tried": 8}, {"distance_Å": 1.2, "screening": 0.00349, "electrons": "30 σ, 28 π, 8 δ", "spin": 0, "S²": 0.0, "highest_filled_level_eV": -3.39, "dipole_D": 5.16, "starts_tried": 8}, {"distance_Å": 1.3, "screening": 0.00242, "electrons": "30 σ, 28 π, 8 δ", "spin": 0, "S²": 0.0, "highest_filled_level_eV": -3.36, "dipole_D": 5.48, "starts_tried": 8}, {"distance_Å": 1.4, "screening": 0.00166, "electrons": "30 σ, 28 π, 8 δ", "spin": 0, "S²": 0.0, "highest_filled_level_eV": -3.34, "dipole_D": 5.71, "starts_tried": 8}, {"distance_Å": 1.5, "screening": 0.00112, "electrons": "30 σ, 28 π, 8 δ", "spin": 0, "S²": 0.0, "highest_filled_level_eV": -3.33, "dipole_D": 5.87, "starts_tried": 8}, {"distance_Å": 1.6, "screening": 0.000742, "electrons": "30 σ, 28 π, 8 δ", "spin": 0, "S²": 0.0, "highest_filled_level_eV": -3.35, "dipole_D": 5.98, "starts_tried": 8}, {"distance_Å": 1.8, "screening": 0.00029, "electrons": "30 σ, 28 π, 8 δ", "spin": 0, "S²": 0.0, "highest_filled_level_eV": -3.42, "dipole_D": 6.19, "starts_tried": 8}, {"distance_Å": 2.0, "screening": 4.92e-05, "electrons": "30 σ, 28 π, 8 δ", "spin": 0, "S²": 0.0, "highest_filled_level_eV": -3.5, "dipole_D": 6.44, "starts_tried": 8}, {"distance_Å": 2.2, "screening": -9.57e-05, "electrons": "30 σ, 28 π, 8 δ", "spin": 0, "S²": 0.0, "highest_filled_level_eV": -3.56, "dipole_D": 6.76, "starts_tried": 14}, {"distance_Å": 2.4, "screening": -0.000193, "electrons": "30 σ, 28 π, 8 δ", "spin": 0, "S²": 0.0, "highest_filled_level_eV": -3.58, "dipole_D": 7.18, "starts_tried": 14}]}, "convergence_with_the_basis": [{"distance_Å": 0.4, "r²SCAN_eV": {"double_zeta": 3322.9, "triple_zeta": 3278.0, "quadruple_zeta": 3275.6}, "triple_over_quadruple_in_%": 0.1}, {"distance_Å": 0.8, "r²SCAN_eV": {"double_zeta": 310.7, "triple_zeta": 308.5, "quadruple_zeta": 308.1}, "triple_over_quadruple_in_%": 0.1}, {"distance_Å": 1.3, "r²SCAN_eV": {"double_zeta": 29.05, "triple_zeta": 28.73, "quadruple_zeta": 28.61}, "triple_over_quadruple_in_%": 0.4}, {"distance_Å": 1.8, "r²SCAN_eV": {"double_zeta": 2.545, "triple_zeta": 2.486, "quadruple_zeta": 2.451}, "triple_over_quadruple_in_%": 1.4}], "against_VASP": {"about": "How close VASP's PAW files can come. These are other runs than those above: r²SCAN without spin and with Fermi smearing of 0.3 eV, for the pair and its atoms, so that both codes treat spin and occupations alike. The values are free energies. VASP had its PBE-made files, a cubic box of 11 Å and the stated cutoff. Its error is against PySCF with all electrons, and includes those of its frozen cores, its overlapping spheres, its cutoff and its box, and that of PySCF's basis. The box's reached 3.5% in tests with Cs, at 3 eV. VASP's error is given as a percentage only where the all-electron repulsion is over 3 eV. A null is a run that didn't converge or finish, as VASP's may not where its spheres overlap far.", "values": [{"distance_Å": 0.9, "all_electrons_eV": 182.1, "VASP_eV": {"Cu and Rb_pv at 400 eV": 212.1, "Cu_pv and Rb_sv at 400 eV": 248.1, "Cu_sv_GW and Rb_sv_GW at 900 eV": 241.6}, "error_in_%": {"Cu and Rb_pv at 400 eV": 16.5, "Cu_pv and Rb_sv at 400 eV": 36.3, "Cu_sv_GW and Rb_sv_GW at 900 eV": 32.7}}, {"distance_Å": 1.0, "all_electrons_eV": 111.9, "VASP_eV": {"Cu and Rb_pv at 400 eV": 144.8, "Cu_pv and Rb_sv at 400 eV": 161.3, "Cu_sv_GW and Rb_sv_GW at 900 eV": 151.9}, "error_in_%": {"Cu and Rb_pv at 400 eV": 29.5, "Cu_pv and Rb_sv at 400 eV": 44.2, "Cu_sv_GW and Rb_sv_GW at 900 eV": 35.8}}, {"distance_Å": 1.1, "all_electrons_eV": 70.62, "VASP_eV": {"Cu and Rb_pv at 400 eV": 98.02, "Cu_pv and Rb_sv at 400 eV": 105.6, "Cu_sv_GW and Rb_sv_GW at 900 eV": 91.33}, "error_in_%": {"Cu and Rb_pv at 400 eV": 38.8, "Cu_pv and Rb_sv at 400 eV": 49.5, "Cu_sv_GW and Rb_sv_GW at 900 eV": 29.3}}, {"distance_Å": 1.2, "all_electrons_eV": 45.14, "VASP_eV": {"Cu and Rb_pv at 400 eV": 65.58, "Cu_pv and Rb_sv at 400 eV": 66.78, "Cu_sv_GW and Rb_sv_GW at 900 eV": 53.29}, "error_in_%": {"Cu and Rb_pv at 400 eV": 45.3, "Cu_pv and Rb_sv at 400 eV": 47.9, "Cu_sv_GW and Rb_sv_GW at 900 eV": 18.1}}, {"distance_Å": 1.3, "all_electrons_eV": 28.91, "VASP_eV": {"Cu and Rb_pv at 400 eV": 43.18, "Cu_pv and Rb_sv at 400 eV": 40.78, "Cu_sv_GW and Rb_sv_GW at 900 eV": 31.02}, "error_in_%": {"Cu and Rb_pv at 400 eV": 49.4, "Cu_pv and Rb_sv at 400 eV": 41.0, "Cu_sv_GW and Rb_sv_GW at 900 eV": 7.3}}, {"distance_Å": 1.4, "all_electrons_eV": 18.45, "VASP_eV": {"Cu and Rb_pv at 400 eV": 27.91, "Cu_pv and Rb_sv at 400 eV": 24.43, "Cu_sv_GW and Rb_sv_GW at 900 eV": 18.5}, "error_in_%": {"Cu and Rb_pv at 400 eV": 51.3, "Cu_pv and Rb_sv at 400 eV": 32.4, "Cu_sv_GW and Rb_sv_GW at 900 eV": 0.2}}, {"distance_Å": 1.5, "all_electrons_eV": 11.71, "VASP_eV": {"Cu and Rb_pv at 400 eV": 17.7, "Cu_pv and Rb_sv at 400 eV": 14.61, "Cu_sv_GW and Rb_sv_GW at 900 eV": 11.41}, "error_in_%": {"Cu and Rb_pv at 400 eV": 51.2, "Cu_pv and Rb_sv at 400 eV": 24.8, "Cu_sv_GW and Rb_sv_GW at 900 eV": -2.5}}, {"distance_Å": 1.6, "all_electrons_eV": 7.354, "VASP_eV": {"Cu and Rb_pv at 400 eV": 11.02, "Cu_pv and Rb_sv at 400 eV": 8.785, "Cu_sv_GW and Rb_sv_GW at 900 eV": 7.172}, "error_in_%": {"Cu and Rb_pv at 400 eV": 49.8, "Cu_pv and Rb_sv at 400 eV": 19.5, "Cu_sv_GW and Rb_sv_GW at 900 eV": -2.5}}, {"distance_Å": 1.8, "all_electrons_eV": 2.681, "VASP_eV": {"Cu and Rb_pv at 400 eV": 4.045, "Cu_pv and Rb_sv at 400 eV": 3.141, "Cu_sv_GW and Rb_sv_GW at 900 eV": 2.688}}, {"distance_Å": 2.0, "all_electrons_eV": 0.584, "VASP_eV": {"Cu and Rb_pv at 400 eV": 1.193, "Cu_pv and Rb_sv at 400 eV": 0.793, "Cu_sv_GW and Rb_sv_GW at 900 eV": 0.634}}, {"distance_Å": 2.2, "all_electrons_eV": -0.465, "VASP_eV": {"Cu and Rb_pv at 400 eV": -0.138, "Cu_pv and Rb_sv at 400 eV": -0.347, "Cu_sv_GW and Rb_sv_GW at 900 eV": -0.41}}]}, "run_times": ["a free atom's levels in PySCF, in r²SCAN and then Hartree–Fock, to choose its frozen core, 2 runs (1 atoms): 3 to 5 s each on 16 vCPUs (AMD EPYC).", "all-electron runs of a free atom in PySCF: a search of its configurations in r²SCAN, and then LDA, PBE0, ωB97M-V, Hartree–Fock, MP2 and CCSD(T), 2 runs (1 atoms): 24 to 30 s each on 16 vCPUs (AMD EPYC).", "all-electron runs of the pair at each distance in PySCF: a search of its configurations in r²SCAN, and then LDA, PBE0, ωB97M-V, Hartree–Fock, MP2 and CCSD(T) (2 atoms): 1,916 s on 32 vCPUs (AMD EPYC).", "a search of the pair's configurations, in all-electron Hartree–Fock in PySCF (2 atoms): 867 s on 16 vCPUs (AMD EPYC).", "all-electron runs of a free atom in PySCF, from each high-spin filling of its s and d orbitals: r²SCAN, LDA, PBE0, ωB97M-V, Hartree–Fock, MP2 and CCSD(T) (1 atoms): 27 s on 16 vCPUs (AMD EPYC).", "all-electron r²SCAN single points without spin in PySCF, of the pair and its atoms (2 atoms): 135 s on 16 vCPUs (AMD EPYC)."]}